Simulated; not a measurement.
{"formula": "La4Ni3Ga", "space_group": "Pmm2", "property": "plasma frequency and Fermi velocity", "method": {"name": "r²SCAN", "program": "The DFT code and BoltzTraP2 26.3.1", "known_error": "In our tests on 28 metals, its plasma frequencies missed the measured ones by 13% in the median and were mostly too high, most of all in the magnets Fe and FeSn, at 1.7 and 2.6 times the measured."}, "notes": ["BoltzTraP2 interpolated the bands from 1243 irreducible k-points. The sums over the Fermi surface are at 300 K, without spin–orbit coupling. The plasma frequency is Drude's, unscreened. All electrons are taken to have one mean free path λ, which isn't calculated. Correlations that make electrons heavier are left out."], "values": {"plasma_frequency_eV": 2.81, "rms_fermi_velocity_1e5_m_per_s": 3.04, "resistivity_times_mean_free_path_1e-16_ohm_m2": 20.8, "lowest_plasma_frequency_eV": 2.1, "highest_plasma_frequency_eV": 3.31, "resistivity_times_mean_free_path_along_best_axis_1e-16_ohm_m2": 15.5, "resistivity_times_mean_free_path_along_worst_axis_1e-16_ohm_m2": 35.2}, "structure": {"cell": {"a": 3.891, "b": 4.477, "c": 11.124}, "sites": [["La", "1a", 0, 0, 0], ["La", "1b", 0, 0.5, 0.2907], ["La", "1c", 0.5, 0, 0.512], ["La", "1d", 0.5, 0.5, 0.763], ["Ni", "1a", 0, 0, 0.7026], ["Ni", "1b", 0, 0.5, 0.569], ["Ni", "1c", 0.5, 0, 0.1975], ["Ga", "1d", 0.5, 0.5, 0.0778]], "relaxed_in": "r²SCAN", "starting_structure": "a calculated one from the Alexandria database"}, "ground_state": {"method": "r²SCAN", "program": "dft", "energy_above_hull_meV_per_atom": 34, "magnetic_order": "none"}, "notes_on_the_results": {"notes": ["The plasma frequency is 3.31 eV along b, 2.90 along a and 2.10 along c, with a root mean square of 2.81. On their own k-mesh, these sums have 0.79 states per eV and atom at the Fermi level.", "The resistivity times λ is 15.5 × 10⁻¹⁶ Ω m² along b, 19.4 along a and 35.2 along c, with a harmonic mean of 20.8.", "The remaining notes are on the crystal's structure and ground state.", "Started from a learned potential's guess instead, DFT relaxes the crystal into another form, with space group Pmm2 and 23.83 Å³ per atom, which is 12 meV per atom lower, and which the energy above the hull doesn't count."]}, "run_times": {"this_property": ["r²SCAN single point with band energies (8 atoms, 240 k-points, bands at 80 k-points): 56 s on 4 vCPUs (AMD EPYC).", "r²SCAN single point with band energies, 6 runs (8 atoms, 240 k-points): from 23 s (bands at 195 k-points) to 73 s (bands at 1,243 k-points) on 16 vCPUs (AMD EPYC), summing to 3.9 min.", "BoltzTraP2, band interpolation and Boltzmann transport, 4 runs (8 atoms): from 3 s (8 bands, 195 irreducible k-points) to 9 s (8 bands, 1,243 irreducible k-points) on 4 vCPUs (Intel Xeon), summing to 19 s.", "Together these used 67 vCPU-minutes."]}}